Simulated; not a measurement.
{"formula": "RhPdSn", "space_group": "Pnma", "property": "plasma frequency and Fermi velocity", "method": {"name": "r²SCAN", "program": "The DFT code and BoltzTraP2 26.3.1", "known_error": "In our tests on 28 metals, its plasma frequencies missed the measured ones by 13% in the median and were mostly too high, most of all in the magnets Fe and FeSn, at 1.7 and 2.6 times the measured."}, "notes": ["BoltzTraP2 interpolated the bands from 3168 irreducible k-points. The sums over the Fermi surface are at 300 K, without spin–orbit coupling. The plasma frequency is Drude's, unscreened. All electrons are taken to have one mean free path λ, which isn't calculated. Correlations that make electrons heavier are left out."], "values": {"plasma_frequency_eV": 4.13, "rms_fermi_velocity_1e5_m_per_s": 4.21, "resistivity_times_mean_free_path_1e-16_ohm_m2": 13.8, "lowest_plasma_frequency_eV": 3.69, "highest_plasma_frequency_eV": 4.77, "resistivity_times_mean_free_path_along_best_axis_1e-16_ohm_m2": 11.7, "resistivity_times_mean_free_path_along_worst_axis_1e-16_ohm_m2": 17.4}, "structure": {"cell": {"a": 5.595, "b": 4.314, "c": 8.065}, "sites": [["Rh", "4c", 0.1789, 0.25, 0.0691], ["Pd", "4c", 0.039, 0.25, 0.7195], ["Sn", "4c", 0.2072, 0.25, 0.3979]], "relaxed_in": "r²SCAN", "starting_structure": "a calculated one from the Open Quantum Materials Database"}, "ground_state": {"method": "r²SCAN", "program": "dft", "energy_above_hull_meV_per_atom": 0, "magnetic_order": "none"}, "notes_on_the_results": {"notes": ["The plasma frequency is 4.77 eV along c, 3.86 along b and 3.69 along a, with a root mean square of 4.13. On their own k-mesh, these sums have 0.60 states per eV and atom at the Fermi level.", "The resistivity times λ is 11.7 × 10⁻¹⁶ Ω m² along c, 13.4 along b and 17.4 along a, with a harmonic mean of 13.8."]}, "run_times": {"this_property": ["r²SCAN single point with band energies, 13 runs (12 atoms, 240 k-points): from 12 s (bands at 80 k-points) to 34 s (bands at 792 k-points) on 16 vCPUs (AMD EPYC), summing to 5.5 min.", "BoltzTraP2, band interpolation and Boltzmann transport, 4 runs (12 atoms, 8 bands): from 4 s (80 irreducible k-points) to 10 s (1,233 irreducible k-points) on 4 vCPUs (AMD EPYC), summing to 24 s.", "BoltzTraP2, band interpolation and Boltzmann transport (12 atoms, 8 bands, 3,168 irreducible k-points): 44 s on 32 vCPUs (AMD EPYC).", "Together these used 1.9 vCPU-hours."]}}